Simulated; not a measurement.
{"formula": "Ca2GeS4", "space_group": "Pnma", "property": "infrared spectrum", "method": {"name": "r²SCAN+rVV10, from the harmonic vibrations at Γ and the Born charges, with the response to a field in r²SCAN", "program": "dft", "known_error": "In our tests of r²SCAN on 200 measured infrared and Raman lines of 41 crystals, half of the frequencies were within 1.6% and nine in ten within 7%, soft ones worst, but no intensity was compared with a measurement."}, "notes": ["By symmetry, the optical modes are 11Ag + 7B1g + 11B2g + 7B3g, seen in Raman spectra alone; 13B1u + 9B2u + 13B3u, seen in infrared spectra alone; and 10Au, seen in neither.", "Only a few kinds of bond are examined in naming a mode's motion, so it may also stretch others.", "The lines are at their harmonic, transverse frequencies. Stability away from Γ wasn't calculated. Intensities are areas, averaged over directions and for a mole of the formula as it's written. A relative one has the largest as 100, and is null where symmetry forbids the line. Brackets give the direction of the field that is absorbed. Only the main shares of the kinetic energy are given.", "The remaining notes are on the crystal's structure and ground state.", "The gap in r²SCAN+rVV10 is typically 20 to 30% too narrow, by our tests."], "caution": "Some of these results are doubtful; see the notes after them.", "structure": {"cell": {"a": 13.603, "b": 8.171, "c": 6.305}, "sites": [["Ca", "4a", 0, 0, 0], ["Ca", "4c", 0.2268, 0.25, 0.4825], ["Ge", "4c", 0.4069, 0.25, 0.9074], ["S", "4c", 0.0582, 0.25, 0.7296], ["S", "4c", 0.4076, 0.25, 0.2554], ["S", "8d", 0.169, 0.5368, 0.2601]], "relaxed_in": "r²SCAN+rVV10", "starting_structure": "a calculated one from the Materials Project"}, "values": {"infrared_active_lines": 35, "strongest_line_cm-1": 369, "its_intensity_km_per_mol": 310, "total_intensity_km_per_mol": 2499, "highest_polar_longitudinal_frequency_cm-1": 439, "lines": [{"frequency_cm-1": 43, "symmetry": "Au", "relative_intensity": null, "raman_active": false, "kinetic_energy": "S 48%, Ca 39%"}, {"frequency_cm-1": 63, "symmetry": "B3g", "relative_intensity": null, "raman_active": true, "kinetic_energy": "Ca 39%, S 38%, Ge 23%"}, {"frequency_cm-1": 63, "symmetry": "B3u (∥ a)", "relative_intensity": 0, "raman_active": false, "kinetic_energy": "S 43%, Ge 32%, Ca 25%", "motion": "shifts GeS₄ groups"}, {"frequency_cm-1": 64, "symmetry": "Au", "relative_intensity": null, "raman_active": false, "kinetic_energy": "S 53%, Ca 31%, Ge 16%"}, {"frequency_cm-1": 68, "symmetry": "B2u (∥ b)", "relative_intensity": 0, "raman_active": false, "kinetic_energy": "S 51%, Ca 47%"}, {"frequency_cm-1": 78, "symmetry": "Ag", "relative_intensity": null, "raman_active": true, "kinetic_energy": "S 44%, Ca 33%, Ge 22%", "motion": "shifts GeS₄ groups"}, {"frequency_cm-1": 86, "symmetry": "B1u (∥ c)", "relative_intensity": 0, "raman_active": false, "kinetic_energy": "S 47%, Ge 31%, Ca 22%", "motion": "shifts GeS₄ groups"}, {"frequency_cm-1": 87, "symmetry": "Ag", "relative_intensity": null, "raman_active": true, "kinetic_energy": "Ge 47%, S 39%", "motion": "shifts GeS₄ groups"}, {"frequency_cm-1": 90, "symmetry": "B2g", "relative_intensity": null, "raman_active": true, "kinetic_energy": "Ge 51%, S 37%", "motion": "shifts GeS₄ groups"}, {"frequency_cm-1": 97, "symmetry": "B2u (∥ b)", "relative_intensity": 2, "raman_active": false, "kinetic_energy": "Ca 55%, S 45%"}, {"frequency_cm-1": 99, "symmetry": "B1g", "relative_intensity": null, "raman_active": true, "kinetic_energy": "Ge 60%, S 33%", "motion": "shifts GeS₄ groups"}, {"frequency_cm-1": 103, "symmetry": "B1u (∥ c)", "relative_intensity": 0, "raman_active": false, "kinetic_energy": "Ca 50%, S 49%"}, {"frequency_cm-1": 105, "symmetry": "Au", "relative_intensity": null, "raman_active": false, "kinetic_energy": "Ca 58%, S 31%"}, {"frequency_cm-1": 106, "symmetry": "B2g", "relative_intensity": null, "raman_active": true, "kinetic_energy": "S 49%, Ge 33%, Ca 18%", "motion": "shifts GeS₄ groups"}, {"frequency_cm-1": 113, "symmetry": "B2u (∥ b)", "relative_intensity": 5, "raman_active": false, "kinetic_energy": "Ca 61%, S 31%"}, {"frequency_cm-1": 123, "symmetry": "B3u (∥ a)", "relative_intensity": 2, "raman_active": false, "kinetic_energy": "Ca 44%, S 34%, Ge 22%"}, {"frequency_cm-1": 125, "symmetry": "B1u (∥ c)", "relative_intensity": 0, "raman_active": false, "kinetic_energy": "Ca 53%, S 26%, Ge 21%"}, {"frequency_cm-1": 126, "symmetry": "B3g", "relative_intensity": null, "raman_active": true, "kinetic_energy": "S 48%, Ge 35%, Ca 17%"}, {"frequency_cm-1": 131, "symmetry": "B3u (∥ a)", "relative_intensity": 0, "raman_active": false, "kinetic_energy": "Ca 60%, S 29%"}, {"frequency_cm-1": 133, "symmetry": "Au", "relative_intensity": null, "raman_active": false, "kinetic_energy": "Ca 52%, S 30%, Ge 18%"}, {"frequency_cm-1": 137, "symmetry": "B1u (∥ c)", "relative_intensity": 0, "raman_active": false, "kinetic_energy": "Ca 61%, S 21%, Ge 18%"}, {"frequency_cm-1": 144, "symmetry": "B2g", "relative_intensity": null, "raman_active": true, "kinetic_energy": "S 62%, Ca 22%, Ge 16%"}, {"frequency_cm-1": 145, "symmetry": "Ag", "relative_intensity": null, "raman_active": true, "kinetic_energy": "S 43%, Ca 35%, Ge 22%"}, {"frequency_cm-1": 147, "symmetry": "B1g", "relative_intensity": null, "raman_active": true, "kinetic_energy": "S 81%, Ca 19%", "motion": "turns GeS₄ groups"}, {"frequency_cm-1": 162, "symmetry": "B3g", "relative_intensity": null, "raman_active": true, "kinetic_energy": "S 96%", "motion": "turns GeS₄ groups"}, {"frequency_cm-1": 164, "symmetry": "Ag", "relative_intensity": null, "raman_active": true, "kinetic_energy": "S 42%, Ca 41%, Ge 17%"}, {"frequency_cm-1": 168, "symmetry": "B2u (∥ b)", "relative_intensity": 0, "raman_active": false, "kinetic_energy": "S 45%, Ge 30%, Ca 25%", "motion": "bends GeS₄ groups"}, {"frequency_cm-1": 174, "symmetry": "B1g", "relative_intensity": null, "raman_active": true, "kinetic_energy": "S 100%", "motion": "turns GeS₄ groups"}, {"frequency_cm-1": 177, "symmetry": "B3u (∥ a)", "relative_intensity": 0, "raman_active": false, "kinetic_energy": "S 53%, Ca 37%"}, {"frequency_cm-1": 182, "symmetry": "Ag", "relative_intensity": null, "raman_active": true, "kinetic_energy": "S 73%, Ca 25%", "motion": "turns GeS₄ groups"}, {"frequency_cm-1": 183, "symmetry": "B3g", "relative_intensity": null, "raman_active": true, "kinetic_energy": "S 89%", "motion": "bends GeS₄ groups"}, {"frequency_cm-1": 187, "symmetry": "Au", "relative_intensity": null, "raman_active": false, "kinetic_energy": "S 84%, Ca 16%", "motion": "turns GeS₄ groups"}, {"frequency_cm-1": 188, "symmetry": "B1g", "relative_intensity": null, "raman_active": true, "kinetic_energy": "Ca 54%, S 46%"}, {"frequency_cm-1": 192, "symmetry": "B2g", "relative_intensity": null, "raman_active": true, "kinetic_energy": "Ca 47%, S 43%"}, {"frequency_cm-1": 200, "symmetry": "B1u (∥ c)", "relative_intensity": 48, "raman_active": false, "kinetic_energy": "Ca 53%, S 28%, Ge 18%"}, {"frequency_cm-1": 204, "symmetry": "B2g", "relative_intensity": null, "raman_active": true, "kinetic_energy": "S 53%, Ca 44%"}, {"frequency_cm-1": 205, "symmetry": "B3u (∥ a)", "relative_intensity": 32, "raman_active": false, "kinetic_energy": "Ca 68%, S 30%"}, {"frequency_cm-1": 210, "symmetry": "B2u (∥ b)", "relative_intensity": 7, "raman_active": false, "kinetic_energy": "Ca 53%, S 46%"}, {"frequency_cm-1": 212, "symmetry": "B1u (∥ c)", "relative_intensity": 29, "raman_active": false, "kinetic_energy": "S 56%, Ca 43%"}, {"frequency_cm-1": 214, "symmetry": "Au", "relative_intensity": null, "raman_active": false, "kinetic_energy": "Ca 64%, S 28%"}, {"frequency_cm-1": 215, "symmetry": "B1g", "relative_intensity": null, "raman_active": true, "kinetic_energy": "S 95%", "motion": "bends GeS₄ groups"}, {"frequency_cm-1": 218, "symmetry": "B3u (∥ a)", "relative_intensity": 41, "raman_active": false, "kinetic_energy": "Ca 73%, S 25%"}, {"frequency_cm-1": 221, "symmetry": "Au", "relative_intensity": null, "raman_active": false, "kinetic_energy": "Ca 57%, S 43%"}, {"frequency_cm-1": 222, "symmetry": "B2u (∥ b)", "relative_intensity": 15, "raman_active": false, "kinetic_energy": "S 54%, Ca 45%"}, {"frequency_cm-1": 227, "symmetry": "Ag", "relative_intensity": null, "raman_active": true, "kinetic_energy": "S 85%", "motion": "bends GeS₄ groups"}, {"frequency_cm-1": 229, "symmetry": "B2g", "relative_intensity": null, "raman_active": true, "kinetic_energy": "S 84%", "motion": "bends GeS₄ groups"}, {"frequency_cm-1": 232, "symmetry": "Au", "relative_intensity": null, "raman_active": false, "kinetic_energy": "S 69%, Ca 30%", "motion": "bends GeS₄ groups"}, {"frequency_cm-1": 233, "symmetry": "B3u (∥ a)", "relative_intensity": 3, "raman_active": false, "kinetic_energy": "S 59%, Ca 34%", "motion": "bends GeS₄ groups"}, {"frequency_cm-1": 236, "symmetry": "B3g", "relative_intensity": null, "raman_active": true, "kinetic_energy": "S 85%", "motion": "bends GeS₄ groups"}, {"frequency_cm-1": 242, "symmetry": "B1u (∥ c)", "relative_intensity": 11, "raman_active": false, "kinetic_energy": "Ca 67%, S 25%"}, {"frequency_cm-1": 244, "symmetry": "B3g", "relative_intensity": null, "raman_active": true, "kinetic_energy": "S 75%, Ca 25%"}, {"frequency_cm-1": 245, "symmetry": "B2u (∥ b)", "relative_intensity": 76, "raman_active": false, "kinetic_energy": "S 67%, Ca 33%"}, {"frequency_cm-1": 249, "symmetry": "B3u (∥ a)", "relative_intensity": 66, "raman_active": false, "kinetic_energy": "S 54%, Ca 46%"}, {"frequency_cm-1": 250, "symmetry": "B1g", "relative_intensity": null, "raman_active": true, "kinetic_energy": "S 78%, Ca 15%", "motion": "bends GeS₄ groups"}, {"frequency_cm-1": 256, "symmetry": "Ag", "relative_intensity": null, "raman_active": true, "kinetic_energy": "S 66%, Ca 26%", "motion": "bends GeS₄ groups"}, {"frequency_cm-1": 258, "symmetry": "B1u (∥ c)", "relative_intensity": 0, "raman_active": false, "kinetic_energy": "S 64%, Ca 34%"}, {"frequency_cm-1": 259, "symmetry": "B3u (∥ a)", "relative_intensity": 10, "raman_active": false, "kinetic_energy": "S 47%, Ca 37%, Ge 16%"}, {"frequency_cm-1": 262, "symmetry": "B1u (∥ c)", "relative_intensity": 25, "raman_active": false, "kinetic_energy": "S 65%, Ca 26%", "motion": "bends GeS₄ groups"}, {"frequency_cm-1": 264, "symmetry": "Au", "relative_intensity": null, "raman_active": false, "kinetic_energy": "Ca 50%, S 48%"}, {"frequency_cm-1": 264, "symmetry": "B2u (∥ b)", "relative_intensity": 55, "raman_active": false, "kinetic_energy": "Ca 51%, S 48%"}, {"frequency_cm-1": 264, "symmetry": "B2g", "relative_intensity": null, "raman_active": true, "kinetic_energy": "S 80%, Ge 15%", "motion": "bends GeS₄ groups"}, {"frequency_cm-1": 277, "symmetry": "Ag", "relative_intensity": null, "raman_active": true, "kinetic_energy": "S 68%, Ca 17%, Ge 16%", "motion": "bends GeS₄ groups"}, {"frequency_cm-1": 279, "symmetry": "B2g", "relative_intensity": null, "raman_active": true, "kinetic_energy": "S 56%, Ca 36%"}, {"frequency_cm-1": 287, "symmetry": "B1u (∥ c)", "relative_intensity": 83, "raman_active": false, "kinetic_energy": "Ca 52%, S 42%"}, {"frequency_cm-1": 288, "symmetry": "B3u (∥ a)", "relative_intensity": 0, "raman_active": false, "kinetic_energy": "S 51%, Ca 39%"}, {"frequency_cm-1": 368, "symmetry": "B3g", "relative_intensity": null, "raman_active": true, "kinetic_energy": "S 68%, Ge 31%", "motion": "stretches Ge–S antisymmetrically"}, {"frequency_cm-1": 369, "symmetry": "B2u (∥ b)", "relative_intensity": 100, "raman_active": false, "kinetic_energy": "S 69%, Ge 30%", "motion": "stretches Ge–S antisymmetrically"}, {"frequency_cm-1": 369, "symmetry": "Ag", "relative_intensity": null, "raman_active": true, "kinetic_energy": "S 80%, Ge 20%", "motion": "stretches Ge–S"}, {"frequency_cm-1": 371, "symmetry": "B3u (∥ a)", "relative_intensity": 4, "raman_active": false, "kinetic_energy": "S 97%", "motion": "stretches Ge–S symmetrically"}, {"frequency_cm-1": 372, "symmetry": "B2g", "relative_intensity": null, "raman_active": true, "kinetic_energy": "S 73%, Ge 26%", "motion": "stretches Ge–S antisymmetrically"}, {"frequency_cm-1": 372, "symmetry": "Ag", "relative_intensity": null, "raman_active": true, "kinetic_energy": "S 89%", "motion": "stretches Ge–S"}, {"frequency_cm-1": 374, "symmetry": "B1u (∥ c)", "relative_intensity": 14, "raman_active": false, "kinetic_energy": "S 95%", "motion": "stretches Ge–S symmetrically"}, {"frequency_cm-1": 375, "symmetry": "B2g", "relative_intensity": null, "raman_active": true, "kinetic_energy": "S 92%", "motion": "stretches Ge–S"}, {"frequency_cm-1": 378, "symmetry": "B1g", "relative_intensity": null, "raman_active": true, "kinetic_energy": "S 67%, Ge 32%", "motion": "stretches Ge–S antisymmetrically"}, {"frequency_cm-1": 380, "symmetry": "Au", "relative_intensity": null, "raman_active": false, "kinetic_energy": "S 65%, Ge 32%", "motion": "stretches Ge–S antisymmetrically"}, {"frequency_cm-1": 385, "symmetry": "B3u (∥ a)", "relative_intensity": 79, "raman_active": false, "kinetic_energy": "S 67%, Ge 27%", "motion": "stretches Ge–S antisymmetrically"}, {"frequency_cm-1": 405, "symmetry": "B1u (∥ c)", "relative_intensity": 87, "raman_active": false, "kinetic_energy": "S 69%, Ge 30%", "motion": "stretches Ge–S antisymmetrically"}, {"frequency_cm-1": 408, "symmetry": "B3u (∥ a)", "relative_intensity": 1, "raman_active": false, "kinetic_energy": "S 67%, Ge 32%", "motion": "stretches Ge–S antisymmetrically"}, {"frequency_cm-1": 408, "symmetry": "Ag", "relative_intensity": null, "raman_active": true, "kinetic_energy": "S 71%, Ge 29%", "motion": "stretches Ge–S antisymmetrically"}, {"frequency_cm-1": 412, "symmetry": "B1u (∥ c)", "relative_intensity": 5, "raman_active": false, "kinetic_energy": "S 66%, Ge 29%", "motion": "stretches Ge–S antisymmetrically"}, {"frequency_cm-1": 412, "symmetry": "B2g", "relative_intensity": null, "raman_active": true, "kinetic_energy": "S 70%, Ge 30%", "motion": "stretches Ge–S antisymmetrically"}]}, "ground_state": {"method": "r²SCAN+rVV10", "program": "dft", "energy_above_hull_meV_per_atom": 0, "magnetic_order": "none"}, "notes_on_the_results": {"notes": ["The second strongest line, at 405 cm⁻¹, is 87% as strong as the strongest, so a small error could make them change places.", "The Born charges, as means over directions and each element's atoms, are 2.37 for Ca, 2.69 for Ge and −1.86 for S. A line's dipole needn't follow from the mean Born charges, since their principal values run from 1.41 to 2.88 for Ca and from −2.85 to −1.39 for S.", "The remaining notes are on the crystal's structure and ground state.", "Learned potentials relaxed some other structures of this formula and put them higher, and DFT didn't calculate them, so one may still be lower."]}, "run_times": {"this_property": ["r²SCAN+rVV10 finite-difference Γ-point phonons with their ground state (28 atoms, 24 k-points): 4.0 min on 16 vCPUs (AMD EPYC).", "r²SCAN DFPT permittivity and Born charges with their ground state (28 atoms, 24 k-points, further k-points of its own for the field's response): 41 s on 16 vCPUs (AMD EPYC).", "Together these used 75 vCPU-minutes."]}}